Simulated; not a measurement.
{"formula": "SrYAg2", "space_group": "P4/mmm", "property": "orbital make-up of the electronic states", "method": {"name": "r²SCAN, with Löwdin's projections of the states", "program": "our DFT code", "known_error": "In our tests on 61 crystals, our DFT code and VASP agreed within 0.05 eV on a centre and 1 point on a share nine times in ten, but another choice of orbitals often changes a share by 10 to 60% of itself, and typically moves a centre by 0.1 eV, or by 0.3 for an early metal's d and 0.7 for a metal's p."}, "notes": ["Our DFT code projects the states on free atoms' orbitals, made orthogonal by Löwdin's method, and our own script averages over energy, so counts and shares are approximate.", "A shell's centre is the mean energy of the middle 80% of its filled states, over all its element's atoms, and its marks are the means around their 10% and 90% points. Its count includes its share of the bonds, so a formally empty shell has one too.", "Energies are from the Fermi level, and states are counted down to −12 eV, or −17 for Y 4d. A shell may have gaps between its marks, so its centre is a mean and needn't be a level. Weight in a distant band can pull a mark far out, and the centre too.", "Densities of states are of both spins, and are converged to about 5%, except beside narrow peaks and in dips. Those at the Fermi level are averaged over about 0.1 eV, so beside a steep edge they take in its tail.", "The rest of the states lies in shells that aren't named, such as most elements' outer s, or in no orbital, as between the atoms. Most metals' empty p shells aren't projected on, so their neighbours' counts and shares take in part of that weight.", "The empty d shell of Sr is projected on for the shares, and not for the counts.", "The d shells of Sr and Y are wide enough to take in part of the neighbours' states, so their weight in the filled states and at the Fermi level can be too high."], "values": {"filled_shells": {"Y 4d": {"electrons_per_atom": 2.3, "centre_eV": -1.82, "lower_mark_eV": -5.3, "upper_mark_eV": -0.2}, "Ag 4d": {"electrons_per_atom": 9.8, "centre_eV": -5.1, "lower_mark_eV": -5.5, "upper_mark_eV": -4.7}}, "states_at_the_fermi_level_per_eV_per_atom": 0.86, "mean_states_per_eV_per_atom_in_ranges_from_the_fermi_level": {"−1.5 to 0 eV": 0.47, "−0.3 to 0 eV": 0.76, "0 to 0.3 eV": 0.73, "0 to 1.5 eV": 0.75}, "shares_at_the_fermi_level_percent": {"Y 4d": 34, "Sr 4d": 30, "Ag 4d": 4, "the rest": 32}, "states_at_the_fermi_level_per_eV_per_atom_of_its_element": {"Sr 4d": 1.03, "Y 4d": 1.18, "Ag 4d": 0.063}}, "structure": {"cell": {"a": 3.745, "c": 7.589}, "sites": [["Sr", "1a", 0, 0, 0], ["Y", "1b", 0, 0, 0.5], ["Ag", "2h", 0.5, 0.5, 0.2916]], "relaxed_in": "r²SCAN", "starting_structure": "a calculated one from the Alexandria database"}, "ground_state": {"method": "r²SCAN", "program": "our DFT code", "energy_above_hull_meV_per_atom": 36, "magnetic_order": "none"}, "notes_on_the_results": {"notes": ["Within 1.5 eV of the Fermi level the density of states, per eV and atom and averaged over about 0.1 eV, is highest (1.10) at +1.30 eV. Within 1.5 eV of the Fermi level it is lowest (0.22) at −1.35 eV."]}, "run_times": {"this_property": ["Our DFT code, r²SCAN single point with density of states, 2 runs (4 atoms, 500 k-points, 2,916-point k-mesh for the density of states): 27 to 28 s each on 4 vCPUs (AMD EPYC).", "Of these, the runs added for the analysis of the shells (methods run: r²SCAN) used 1.9 vCPU-minutes.", "Of these, the runs added for the analysis of the Fermi level (methods run: r²SCAN) used 1.8 vCPU-minutes.", "A calculation may also rest on runs that weren't added for it."]}}